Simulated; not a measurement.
{"formula": "SiC", "space_group": "P3m1", "property": "Seebeck coefficient against doping and temperature", "of": {"carriers": "electrons"}, "method": {"name": "Boltzmann equation at a constant relaxation time, on HSE06's bands with spin–orbit coupling, as our own script fitted them to its levels and r²SCAN's", "program": "The DFT code and BoltzTraP2 26.3.1", "known_error": "In our only tests with gaps over 1 eV in r²SCAN, on three oxides and TiCoSb, whose gaps reach 2.2 eV, it fell short of all 14 measured coefficients, typically by a third. Our checks add no k-points between the lines that a note describes, so a value can occasionally be off by several times what they show, above all where many bands cross near an edge, as in a supercell."}, "notes": ["Each mass is that of one parabolic band with as many electrons and the same conductivity or Seebeck coefficient.", "While one sign of carrier conducts, the coefficient depends on how the relaxation time changes with energy, and not on its length. The second set of values has scattering in proportion to the density of states, which in doped crystals missed measurements by more, nearly always falling short, and sometimes had the wrong sign.", "Doping only moves the Fermi level in the static crystal's bands, which is crude at 10²¹ per cm³. Phonon drag and polarons are left out, and whether the crystal can be so doped or so heated isn't calculated.", "The remaining notes are on the crystal's structure and ground state.", "The gap in r²SCAN is typically 20 to 30% too narrow, by our tests."], "caution": "Some of these results are doubtful; see the notes after them.", "structure": {"cell": {"a": 3.079, "c": 35.243}, "sites": [["Si", "1a", 0, 0, 0], ["Si", "1a", 0, 0, 0.143], ["Si", "1a", 0, 0, 0.3572], ["Si", "1a", 0, 0, 0.5714], ["Si", "1a", 0, 0, 0.7143], ["Si", "1b", "1/3", "2/3", 0.0715], ["Si", "1b", "1/3", "2/3", 0.2857], ["Si", "1b", "1/3", "2/3", 0.4286], ["Si", "1b", "1/3", "2/3", 0.6429], ["Si", "1b", "1/3", "2/3", 0.8572], ["Si", "1c", "2/3", "1/3", 0.2143], ["Si", "1c", "2/3", "1/3", 0.5], ["Si", "1c", "2/3", "1/3", 0.7857], ["Si", "1c", "2/3", "1/3", 0.9286], ["C", "1a", 0, 0, 0.0536], ["C", "1a", 0, 0, 0.1965], ["C", "1a", 0, 0, 0.4109], ["C", "1a", 0, 0, 0.6249], ["C", "1a", 0, 0, 0.7679], ["C", "1b", "1/3", "2/3", 0.1252], ["C", "1b", "1/3", "2/3", 0.3392], ["C", "1b", "1/3", "2/3", 0.4822], ["C", "1b", "1/3", "2/3", 0.6966], ["C", "1b", "1/3", "2/3", 0.9109], ["C", "1c", "2/3", "1/3", 0.2679], ["C", "1c", "2/3", "1/3", 0.5536], ["C", "1c", "2/3", "1/3", 0.8392], ["C", "1c", "2/3", "1/3", 0.9822]], "relaxed_in": "r²SCAN", "starting_structure": "a measured one from the Crystallography Open Database"}, "values": {"net_doping_per_cm3": [1e+18, 1e+19, 1e+20, 1e+21], "seebeck_coefficient_microvolt_per_K": {"300 K": [-480, -283, -108, -32], "600 K": [-567, -370, -184, -62], "900 K": [-624, -426, -235, -87]}, "seebeck_coefficient_with_scattering_by_density_of_states_microvolt_per_K": {"300 K": [-464, -265, -70, -12], "600 K": [-525, -327, -137, -32], "900 K": [-571, -373, -181, -52]}, "seebeck_coefficient_by_axis_microvolt_per_K": {"a": {"300 K": [-481, -283, -108, -32], "600 K": [-567, -370, -184, -62], "900 K": [-624, -426, -235, -87]}, "c": {"300 K": [null, null, null, null], "600 K": [null, null, null, null], "900 K": [null, null, null, null]}}, "conductivity_over_relaxation_time_1e18_per_ohm_m_s": {"300 K": [0.057, 0.57, 5.6, 52], "600 K": [0.056, 0.56, 5.5, 51], "900 K": [0.055, 0.55, 5.4, 51]}, "conductivity_over_relaxation_time_by_axis_1e18_per_ohm_m_s": {"a": {"300 K": [0.085, 0.85, 8.4, 77], "600 K": [0.084, 0.84, 8.3, 77], "900 K": [0.082, 0.82, 8.1, 76]}, "c": {"300 K": [null, null, null, null], "600 K": [null, null, null, null], "900 K": [null, null, null, null]}}, "fermi_level_above_the_conduction_band_bottom_eV": {"300 K": [-0.09, -0.02, 0.07, 0.37], "600 K": [-0.22, -0.1, 0.05, 0.36], "900 K": [-0.38, -0.19, 0.0, 0.35]}, "conductivity_mass_in_electron_masses": {"300 K": [0.49, 0.5, 0.5, 0.55], "600 K": [0.5, 0.5, 0.51, 0.55], "900 K": [0.51, 0.51, 0.52, 0.56]}, "seebeck_mass_in_electron_masses": {"300 K": [0.9, 0.89, 0.85, 1.1], "600 K": [0.89, 0.89, 0.9, 1.1], "900 K": [0.92, 0.92, 0.93, 1.0]}, "highest_power_factor_over_relaxation_time_1e10_W_per_m_K2_s": {"300 K": 6.7, "600 K": 21, "900 K": 40}, "doping_at_that_power_factor_per_cm3": {"300 K": 2e+20, "600 K": 3e+20, "900 K": 6e+20}, "seebeck_coefficient_at_that_power_factor_microvolt_per_K": {"300 K": -81, "600 K": -118, "900 K": -115}, "with_a_coefficient_of_at_least_100_microvolt_per_K": {"highest_power_factor_over_relaxation_time_1e10_W_per_m_K2_s": {"300 K": 6.5}, "doping_at_that_power_factor_per_cm3": {"300 K": 1e+20}, "seebeck_coefficient_at_that_power_factor_microvolt_per_K": {"300 K": -100}}, "gap_of_these_bands_eV": 2.69}, "ground_state": {"method": "r²SCAN", "program": "dft", "energy_above_hull_meV_per_atom": 0, "magnetic_order": "none"}, "notes_on_the_results": {"notes": ["The bands are r²SCAN's, corrected by a fit to HSE06's own levels at 37 k-points. Near the edges the fit misses a point that is left out of it by about 1 meV, on average.", "The bands have a gap of 2.69 eV, against a gap of 2.17 eV in r²SCAN with spin–orbit coupling.", "The sums count the calculated bands' states within 1.2 eV of the band edges, with BoltzTraP2's limit on the Fermi function's argument (fd._FD_XMAX) set to 60. For the second set, our script finds the mean squared velocity at each energy in bins of 0.005 meV, on up to eight randomly shifted k-meshes.", "BoltzTraP2 interpolated the bands from 390 k-points that symmetry leaves distinct, and misses further points near the edges by about 4 meV. The crystal's lattice planes lie up to 35.2 Å apart, so each k-point near a band edge was put on a line of 16 across the zone, at right angles to those planes. As a check, the sums were repeated with lines of half as many, and with a Fourier series that is smoother from one line to the next, each time with other random shifts. That changes the given tables of Seebeck coefficients and conductivities by 5% or less, with a coefficient's size taken as at least 86 μV/K and at most 500. Any that it changes by over 5%, or doesn't give, is null, as is an axis's coefficient wherever its conductivity is. So is any mass or power factor that rests on one, or itself changes by over 10%, or whose best doping isn't settled. The values along an axis are null wherever it conducts under 2% as well as the best, since the fit's errors of a few meV can exceed the bands' own dispersion along it.", "The values without an axis are for grains of all orientations side by side. It can conduct under 5% as well along c as it does at best, so the coefficient there is of little use.", "The highest power factor is sought among the dopings of 10¹⁷ to 10²¹ per cm³ that give the coefficient the carriers' own sign, and leave the Fermi level within 0.5 eV of the gap. At 300 K its coefficient is under 100 μV/K in size, so the carriers' own conduction of heat would leave a poor thermoelectric."]}, "run_times": {"this_property": ["r²SCAN+SOC single point with band energies, 5 runs (28 atoms, 64 k-points): from 11 s (bands at 3 k-points) to 41 s (bands at 62 k-points) on 16 vCPUs (AMD EPYC), summing to 1.8 min.", "Gaussian-process model of a hybrid's correction to the bands, 3 runs: 1 to 2 s each on 4 vCPUs (AMD EPYC), summing to 4 s.", "HSE06+SOC single point with band energies, 3 runs (28 atoms, 36 k-points, light settings): from 2.6 min (bands at 9 k-points) to 4.0 min (bands at 12 k-points) on 32 vCPUs (AMD EPYC), summing to 9.4 min.", "r²SCAN+SOC single point with band energies, 3 runs (28 atoms, 64 k-points, bands at 108 k-points): 51 s to 2.5 min each on 16 vCPUs (Intel Xeon), summing to 4.7 min.", "BoltzTraP2, band interpolation and Boltzmann transport, 3 runs (28 atoms, 70 bands): from 82 s (202 irreducible k-points) to 6.6 min (390 irreducible k-points) on 4 vCPUs (AMD EPYC), summing to 12 min.", "Together these used 7.6 vCPU-hours."]}}